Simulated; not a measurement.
{"formula": "CuMgZnF6", "space_group": "P4_2nm", "property": "magnetic ground state among collinear orders", "method": {"name": "r²SCAN", "program": "dft", "known_error": "On insulators without a U in our tests, it told rightly whether a magnet has a net moment or is an antiferromagnet in 124 of 135, missed measured ordered moments by 0.4 μB on average, and gave an order to 9 of 22 that really have none. Its competing phases and elements may have used any of our builds. Put on one zero, their energies agreed within 0.13 meV per atom in nine of ten, but about one magnetic run in fifty ended in another state."}, "notes": ["The moments are spins alone, and a site's is that within a sphere whose radius is about 0.4 of its atom's shortest bond.", "A label such as F2 counts that element's sites, in the structure's order."], "caution": "Some of these results are doubtful; see the notes after them.", "structure": {"cell": {"a": 4.6, "c": 9.493}, "sites": [["Cu", "2a", 0, 0, 0], ["Mg", "2a", 0, 0, 0.3331], ["Zn", "2a", 0, 0, 0.669], ["F", "4c", 0.1977, 0.1977, 0.1724], ["F", "4c", 0.2041, 0.2041, 0.4975], ["F", "4c", 0.2021, 0.2021, 0.8322]], "relaxed_in": "r²SCAN", "starting_structure": "a calculated one from the Alexandria database"}, "values": {"magnetic_order": "antiferromagnetic", "kind_of_order_is_decided_in_this_method": true, "net_moment_μB_per_formula_unit": 0.0, "site_moments_μB": {"Cu": [0.8, -0.8], "F2": [0.05, -0.05]}, "list_of_orders": [{"order": "the ground state's order (spins opposed in half of the Cu–Cu pairs at 4.60 Å and half at 5.75 Å)", "energy_meV_per_magnetic_atom": -1.9}, {"order": "spins opposed in all of the Cu–Cu pairs at 4.60 Å and half at 5.75 Å", "energy_meV_per_magnetic_atom": 0.0}, {"order": "parallel spins", "energy_meV_per_magnetic_atom": 0}, {"order": "spins opposed in none of the Cu–Cu pairs at 4.60 Å and half at 5.75 Å", "energy_meV_per_magnetic_atom": 0.1}]}, "ground_state": {"method": "r²SCAN", "program": "dft", "energy_above_hull_meV_per_atom": 24}, "notes_on_the_results": {"notes": ["By their coarse meshes of k-points, the list's energies can be several meV off.", "In a separate calculation of its elastic constants at 0 K, a strain lowered the structure's energy, so it came out mechanically unstable. These values are for it undistorted.", "Spins are opposed in half of the Cu–Cu pairs at 4.60 Å and in half at 5.75 Å. The spins form (100) layers 2.3 Å apart, two up and two down.", "This is the lowest state found from eight collinear starts. The list's distances and energies, per Cu, are from rougher runs with fewer k-points, on the structure relaxed from parallel spins. With the full k-points, and relaxed only where that promised a gain, this state lies 1.9 meV per Cu below parallel spins. Relaxing this order promised next to no gain, so its structure is the one to which the parallel start relaxed. The list leaves out further states, from +0.1 up.", "Without a U, the gap in r²SCAN of a compound with moments on an open d shell can be several times too narrow."]}}